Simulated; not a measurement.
{"formula": "NbOF3", "space_group": "Cmcm", "property": "point defect", "of": {"defect": "C on O's site"}, "method": {"name": "r²SCAN+rVV10 supercell at one k-point, searched from several starting structures in PBEsol, corrected for its size, and set against HSE06's band edges", "program": "VASP 6.6.1, with our DFT code for the band edges and the permittivity, and pydefect 0.10.1 for the correction", "known_error": "Twenty-four acceptors' levels were 0.26 eV from measured ones on average, and mostly too deep; formation energies were 0.5 eV off for Schottky and Frenkel pairs, nearly all in halides, and a like calculation of neutral oxygen vacancies was 0.8 eV off."}, "notes": ["Charges from +4 to −2 were calculated, in a supercell of 80 atoms whose images lie 11.1 Å apart. There, at one mean-value k-point, away from Γ, VASP relaxed 25 defect structures with PBEsol, and then, with r²SCAN+rVV10, the best at each charge that the defect held. A relaxation stops, often at its first step in the second functional, once it is predicted to gain under 4 meV more in the first or 8 meV in the second, and that gain is counted. One that runs out of steps may have up to 50 meV left. The size correction (after Kumagai and Oba) uses a static permittivity of 5 to 161 by axis.", "The remaining notes are on the crystal's structure and ground state.", "In a wide-gap oxide of Ti, V, Nb, Ta, Mo or W, the gap in r²SCAN+rVV10 is typically 0 to 15% below the measured edge of absorption, by our tests."], "caution": "Some of these results are doubtful; see the notes after them.", "values": {"stable_charges": null, "transition_levels": null, "formation_energy_with_fermi_level_at_valence_band_top_eV": null, "formation_energy_with_fermi_level_in_mid_gap_eV": null}, "structure": {"cell": {"a": 8.184, "b": 5.575, "c": 5.615}, "sites": [["Nb", "4c", 0, 0.2236, 0.25], ["O", "4a", 0, 0, 0], ["F", "4b", 0, 0.5, 0], ["F", "8g", 0.224, 0.2902, 0.25]], "relaxed_in": "r²SCAN+rVV10", "starting_structure": "a calculated one from the Open Quantum Materials Database"}, "ground_state": {"method": "r²SCAN+rVV10", "program": "our DFT code", "energy_above_hull_meV_per_atom": 0, "magnetic_order": "none"}, "notes_on_the_results": {"notes": ["The band edges are HSE06's, by our DFT code, 4.0 eV apart. Aligned by the mean electrostatic potential, HSE06's valence-band top lies 0.71 eV below r²SCAN+rVV10's, and its conduction-band bottom 0.36 eV above r²SCAN+rVV10's, whose gap is 2.98 eV with the supercell's settings. Unless it is said below, a deep level stays put while those edges move, so its depth changes by that edge's shift.", "The defect's levels aren't settled, since at a charge of +4 a run didn't finish or didn't settle.", "The study goes on without counting those runs of the defect, so none of the numbers below is settled. As the Fermi level rises through the gap, the defect's charge goes from +4 to +1, then 0, then −1, then −2. (+4/+1) lies 3.46 eV above the valence-band top and 0.58 eV below the conduction-band bottom. It takes more than one electron at once (negative U), and there the charge +3 lies 0.11 eV higher with its electron self-trapped (and its self-interaction taken out) and +2 lies 0.29 eV higher. (+1/0) lies 3.60 eV above the valence-band top and 0.44 eV below the conduction-band bottom. (0/−1) lies 3.66 eV above the valence-band top and 0.38 eV below the conduction-band bottom. (−1/−2) lies 3.83 eV above the valence-band top and 0.21 eV below the conduction-band bottom.", "At a charge of −2, it has 2 Nb at 1.87 Å, where O had 2 Nb at 1.88 Å, and lies 0.3 Å off the site. At a charge of −1, with one unpaired electron and 51% of the atoms' spin on one C, it has 2 Nb at 1.95 Å, where O had 2 Nb at 1.88 Å, and lies 0.3 Å off the site. At a charge of 0, it has 1 F at 1.40 Å and 2 Nb at 2.03 Å, where O had 2 Nb at 1.88 Å, and lies 0.5 Å off the site, and one F atom has moved 1.1 Å towards the defect's site. At a charge of +1, with one unpaired electron and 64% of the atoms' spin on one C and one Nb, it has 1 F at 1.34 Å, where O had 2 Nb at 1.88 Å (of which 2 Nb are now 2.14 Å away), and lies 0.4 Å off the site, and one F atom has moved 1.3 Å towards the defect's site. At a charge of +4, it has 2 F at 1.36 to 1.46 Å and 1 O at 1.40 Å, where O had 2 Nb at 1.88 Å (of which 2 Nb are now 2.42 to 2.74 Å away), and lies 1.3 Å off the site, and 5 F atoms have moved 0.9 to 1.1 Å off their sites.", "Formation energy, not settled: −1.55 eV with the Fermi level in mid-gap (−9.63 eV at the valence-band top and 3.76 eV at the conduction-band bottom), under the conditions of growth that favour the defect most, with chemical potentials, counted from the elements at 0 K, of 0.00 eV for C and −3.82 eV for O, in equilibrium with elemental C, solid NbF₅ from the Materials Project and solid NbC from the Materials Project. Where the energy is below zero, the defect would form until it had moved the Fermi level.", "At a charge of +1 the defect can capture a hole from the valence-band top, which frees 3.17 eV. Its luminescence isn't settled, since its levels aren't, so these numbers are only for information. The atoms then rearrange, by 16.3 amu^½ Å in mass-weighted distance, and give 1.17 eV to phonons, so the emission peaks at 2.00 eV. Of that relaxation, 0.61 eV is the correction for the cell's size, mostly for the ions' polarisation beyond it. The motion and its forces are only those within the cell. An atom moves by 1.5 Å or more, so that distance is too long if a like site lies nearer. By the forces that set off that motion, the phonons' mean energy is 91 meV, and so the Huang–Rhys factor is 13. That makes the band 0.77 eV wide at half its height in the cold, and 0.79 eV at 300 K. The two states' parabolas cross 0.86 eV up, which is the classical barrier to capture without light. Any error in HSE06's gap passes into these energies. This capture is at the level (+2/+1), 3.17 eV above the valence-band top and 0.87 eV below the conduction-band bottom. That isn't among the levels above, since the state at a charge of +2 misses being stable by 0.29 eV where it comes nearest. In that state, it has 2 F at 1.44 Å, where O had 2 Nb at 1.88 Å (of which 2 Nb are now 2.27 Å away), and lies 1.2 Å off the site, and 2 F atoms have moved 0.7 Å towards the defect's site.", "At a charge of +4 at least one starting structure didn't settle, or rearranged the whole cell, and is left out. That near the conduction-band bottom, and at so high a charge, (−1/−2) may not lie in the gap at all, given the error of the correction for the cell's size.", "No charge more positive than +4 was calculated, though it may reach one, so a level may be missing, and the formation energy too high. Only the nearest neighbours are listed, so longer bonds may be left out."]}, "run_times": {"this_property": ["Our DFT code, r²SCAN single point, 2 runs (10 atoms): 5 s (72 k-points) and 8 s (300 k-points) on 4 vCPUs (AMD EPYC).", "Our DFT code, r²SCAN single point with band energies, 2 runs (10 atoms, 72 k-points): 7 s (bands at 4 k-points) and 9 s (bands at 92 k-points) on 4 vCPUs (AMD EPYC).", "Our DFT code, HSE06 single point (10 atoms, 48 k-points): 16 s on 16 vCPUs (AMD EPYC).", "Our DFT code, r²SCAN single point with band energies (10 atoms, 180 k-points, bands at 4 k-points): 6 s on 4 vCPUs (AMD EPYC).", "Our DFT code, r²SCAN DFPT Γ-point phonons, permittivity and Born charges with their ground state (10 atoms, 72 k-points, further k-points of its own for the field's response): 31 s on 16 vCPUs (AMD EPYC).", "pydefect, finite-size charge corrections, 29 runs: 2 to 7 s each on 4 vCPUs, summing to 81 s.", "Its runs, timed or not, include those on the perfect crystal, and any on an element, but not those behind its hull of competing phases."]}}